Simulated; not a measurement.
{"formula": "TlPuSn2I8", "space_group": "P2/m", "property": "magnetic ground state among collinear orders", "method": {"name": "r²SCAN+U (U = 1 eV on Pu)", "program": "dft", "known_error": "Our tests don't give its error for the magnetic order of a compound of Np or Pu, and it can choose the wrong order, or give one to a crystal that really has none."}, "notes": ["The moments are spins alone, and a site's is that within a sphere whose radius is about 0.4 of its atom's shortest bond.", "The values with spin–orbit coupling rest on a further run, with no atom moved and the spins started along c. All the others leave it out. A small change in an actinide's spin doesn't show that the coupling matters little.", "The moments on plutonium are the spins alone, without the orbital moment, which opposes the spin and is usually as large or larger. The real moments on plutonium, and their order, may be quite different, or they may vanish. With five 5f electrons plutonium's real moment is about 1 μB at most, and with six it is zero, so a larger spin here doesn't mean a larger real moment."], "caution": "Some of these results are doubtful; see the notes after them.", "values": {"magnetic_order": "ferromagnetic", "kind_of_order_is_decided_in_this_method": false, "net_moment_μB_per_formula_unit": 5.0, "magnetisation_T": 0.11, "site_moments_μB": {"Pu": 4.94}, "with_spin_orbit": {"sizes_of_spin_moments_μB": {"Pu": 4.76}, "net_spin_moment_μB_per_formula_unit": 4.86}, "without_it_on_the_same_k_points": {"sizes_of_spin_moments_μB": {"Pu": 4.94}, "net_spin_moment_μB_per_formula_unit": 5.0}, "list_of_orders": [{"order": "spins opposed in all of the Pu–Pu pairs at 7.36 Å, all at 7.80 Å and all at 9.44 Å", "energy_meV_per_magnetic_atom": -0.1}, {"order": "spins opposed in all of the Pu–Pu pairs at 7.36 Å, all at 7.80 Å and none at 9.44 Å", "energy_meV_per_magnetic_atom": 0.0}, {"order": "parallel spins", "energy_meV_per_magnetic_atom": 0}, {"order": "spins opposed in none of the Pu–Pu pairs at 7.36 Å, none at 7.80 Å and all at 9.44 Å", "energy_meV_per_magnetic_atom": 0.0}]}, "structure": {"cell": {"a": 7.364, "b": 9.44, "c": 7.797, "beta": 90.69}, "sites": [["Tl", "1a", 0, 0, 0], ["Pu", "1b", 0, 0.5, 0], ["Sn", "2l", 0.5, 0.2464, 0.5], ["I", "2m", 0.2667, 0, 0.6367], ["I", "2n", 0.2373, 0.5, 0.6687], ["I", "4o", 0.2568, 0.2714, 0.1583]], "relaxed_in": "r²SCAN+U (U = 1 eV on Pu)", "starting_structure": "a calculated one from the Alexandria database"}, "ground_state": {"method": "r²SCAN+U", "program": "dft", "energy_above_hull_meV_per_atom": 44}, "notes_on_the_results": {"notes": ["By their coarse meshes of k-points, the list's energies can be several meV off.", "The magnetic order is undecided, since the lowest states are too close to rank with confidence. One of them has opposed spins and no net moment, and the values are for another. The spins lie 7.4 Å or more apart and hardly couple, so they would be paramagnetic at all but the lowest temperatures.", "No state is clearly lower than this one, of those found from eight collinear starts. The list's distances and energies, per Pu, are from rougher runs with fewer k-points, on the structure relaxed from parallel spins. With the full k-points, and relaxed only where that promised a gain, the best other state lies 0.1 meV per Pu lower. That is so slight that parallel spins are shown by convention. The gap depends on the order: in r²SCAN+U and on the same k-points, another state, with opposed spins and no net moment, has a gap that is 0.06 eV wider. The list leaves out further states, from +0.2 up.", "The electrons with a U may settle in several states, and this is the lowest that a search found in this cell."]}}